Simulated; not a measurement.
{"material": "amorphous SiO₂/largely crystalline HfO₂ with an oxide layer of 50% Dy and 50% Nd", "family": "dipole layers between amorphous silica and largely crystalline hafnia", "design": {"dopant": "Dy", "codopant": "Nd", "share": 50}, "added_cations_1e14_per_cm2": {"Dy": 3.63, "Nd": 3.63}, "method": "Learned potentials made this structure. NEP89 quenched the two films, and PET-MAD relaxed them, and then, with every mass set to 25 u, melted the middle of the stack at 5000 K, held it at 3200 K for 4.5 ps, cooled it to 1400 K in 9 ps and then to 100 K, and relaxed it. r²SCAN in our DFT code at 500 eV (PAW, Γ point, dipole correction) then relaxed it for up to 12 steps, towards 0.12 eV/Å. Atoms tagged 0 stayed where the potentials put them, and those tagged 2 moved as one body. The undoped stacks' and crystalline oxides' values were calculated beforehand in our DFT code, with the same PAW files. A threshold shift is the vacuum step of a blank, which is the same stack with a layer of HfO₂, less this stack's. The learned potential is poor for open 4f shells, so it melted Y in place of Dy, and only the DFT relaxation tells the two apart. There Dy is trivalent, with its 4f electrons held in the core, so their levels are left out of the gap. The learned potential is poor for open 4f shells, so it melted La in place of Nd, and only the DFT relaxation tells the two apart. There Nd is trivalent, with its 4f electrons held in the core, so their levels are left out of the gap.", "check_against_measurements": "This method missed its check: for six elements, differences between mean shifts were 0.32 V off, where 0.25 was allowed and predicting no change gives 0.44. That supports a large change's direction, and not its size. The other quantities are unchecked. Measured with Dy alone, in other stacks: about −0.25 V from a 1 nm cap, of which an unknown share reached the interface (Van Elshocht et al., Journal of Vacuum Science and Technology B 27, 209, 2009). No measured shift was compared for Nd.", "limits": "There is no silicon channel, gate metal or fixed charge, and the layer was put at the interface by hand. The potentials have no explicit long-range electrostatics. PET-MAD's energies favour large dipoles more than r²SCAN's do, so it probably exaggerates differences between layers. The slab's free faces can set its gap. The melt's height is fixed by an assumed volume for each oxide, which the added thickness mostly repeats.", "note": "This is one small glass. Its step scatters from glass to glass by 0.6 to 1.2 V, depending on the layer, so only the mean of many is a prediction. A state's shares are as our DFT code divides it among the atoms, and another division would give other shares.", "caution": "Some of these results are doubtful; see the notes after them.", "zero_of_the_shifts": "The blank only adds HfO₂ to HfO₂, which should shift nothing, yet its vacuum step lies 0.26 ± 0.05 V from that of the stack with no layer, for an unknown cause. So the zero of these shifts is unsure by about that much, and those from the blank were mostly more negative than the measured ones.", "threshold_shift_of_all_cells_V": {"mean": -0.592, "standard_error": 0.069, "cells": 128, "mean_from_the_stack_with_no_layer": -0.327}, "r2SCAN": {"vacuum_step_hafnia_less_silica_eV": -0.439, "slab_gap_eV": 4.002, "highest_filled_state_shares": {"Si": 0.0, "O": 0.94, "Hf": 0.01, "Nd": 0.04, "Dy": 0.01}, "lowest_empty_state_shares": {"Si": 0.04, "O": 0.53, "Hf": 0.12, "Nd": 0.2, "Dy": 0.12}, "threshold_shift_V": -1.474, "largest_force_left_eV_per_angstrom": 0.041, "dopants": {"Dy": {"effective_coordination_number": 5.13, "oxygen_bond_angstrom": 2.24, "share_of_its_oxygens_on_Si": 0.47, "share_of_its_oxygens_on_Hf": 0.35}, "Nd": {"effective_coordination_number": 5.27, "oxygen_bond_angstrom": 2.382, "share_of_its_oxygens_on_Si": 0.39, "share_of_its_oxygens_on_Hf": 0.56}}, "Si_O_Si_bridges": 43, "oxygens_on_one_Si": 10, "O_O_bonds": 0}, "structure_from_the_learned_potentials": {"cell_angstrom": [10.5, 10.5, 29.0], "elements": "Si Si O O O O Si Si O Si Si Si O O Si O O O O O Si Si Si O Si Si O O Si Si O Si O O O O O Si Si O O O O O O O O O O O Si O Si O O O Si O O O Si O O O O O O O O Si Si O O O O O O O O Hf Hf O Hf Hf O O Hf O O Hf Hf O O O Hf O O O O O O O Hf O O Hf Hf Hf Hf O O Hf Hf O O O Hf Hf O O O O O O Hf O O Hf Hf O O O O Hf O O Hf O O O Hf O Hf O O O Nd Nd Dy Nd O Dy O Dy O Dy O O O O O O Nd O", "tags": "01010001011101111101010101100000111011110001101110110101101000011001101012222211222222211221121212121111111222211221222111212212121221111122111111111111111111111111", "positions_angstrom": [[0.085, 1.847, 6.087], [1.109, 8.258, 9.16], [5.733, 1.923, 8.749], [1.863, 2.495, 11.813], [9.48, 2.924, 5.455], [9.494, 8.159, 6.026], [8.336, 3.964, 6.082], [2.088, 8.614, 11.909], [6.788, 7.422, 5.797], [3.331, 3.068, 11.301], [6.934, 1.42, 9.712], [5.949, 7.574, 12.959], [6.843, 3.628, 5.508], [4.44, 9.52, 16.578], [6.222, 8.9, 10.153], [4.606, 0.832, 14.61], [7.814, 8.606, 10.078], [0.762, 8.805, 12.819], [8.656, 5.58, 5.978], [6.064, 6.198, 15.516], [0.212, 9.227, 6.378], [0.915, 2.406, 13.153], [4.4, 2.756, 8.354], [1.128, 1.124, 14.181], [8.275, 7.118, 6.458], [8.693, 7.345, 9.552], [1.696, 9.103, 10.394], [4.267, 8.167, 5.015], [3.259, 9.254, 5.766], [3.869, 7.798, 8.134], [1.657, 8.867, 5.654], [5.261, 3.991, 5.769], [3.376, 2.541, 16.55], [8.237, 6.08, 10.447], [2.398, 7.012, 11.782], [4.216, 2.88, 5.144], [5.817, 8.563, 11.679], [0.723, 8.084, 16.244], [8.432, 5.889, 12.044], [3.534, 3.234, 9.654], [1.594, 2.156, 5.538], [10.28, 0.24, 5.891], [2.362, 7.375, 8.562], [5.078, 8.181, 9.242], [3.262, 9.462, 12.545], [8.092, 7.309, 8.079], [8.312, 1.411, 8.86], [4.459, 2.057, 11.774], [7.456, 2.162, 11.108], [3.715, 9.208, 7.336], [8.867, 2.943, 11.479], [9.742, 6.664, 12.561], [5.203, 6.975, 5.694], [8.47, 4.298, 12.286], [8.313, 3.641, 7.663], [8.883, 8.956, 13.825], [10.104, 7.944, 13.501], [0.012, 2.103, 7.688], [10.304, 7.401, 9.636], [4.516, 6.73, 7.134], [3.172, 1.799, 5.814], [5.078, 5.465, 5.069], [3.427, 1.845, 7.426], [2.641, 5.935, 14.237], [9.627, 3.303, 10.051], [3.462, 0.288, 5.258], [4.916, 3.97, 7.381], [2.143, 8.632, 15.741], [6.226, 0.028, 10.241], [9.313, 2.744, 8.556], [3.184, 5.948, 12.736], [0.502, 9.185, 7.996], [0.326, 9.352, 19.549], [4.277, 4.282, 22.172], [1.801, 2.526, 23.93], [4.61, 6.031, 23.984], [9.86, 2.524, 23.984], [1.801, 6.029, 23.93], [8.661, 5.659, 16.473], [9.364, 5.888, 18.367], [3.167, 9.528, 22.457], [7.05, 9.53, 23.928], [5.755, 7.777, 23.558], [0.503, 4.274, 23.559], [4.277, 0.779, 22.173], [1.749, 7.779, 21.971], [0.502, 7.775, 23.558], [7.226, 6.585, 12.872], [8.141, 9.603, 20.195], [0.505, 0.774, 23.56], [8.418, 9.527, 22.456], [8.38, 7.796, 18.29], [8.021, 4.114, 18.371], [9.53, 0.776, 22.172], [3.997, 2.551, 18.515], [7.0, 7.775, 21.971], [0.555, 7.041, 17.496], [1.801, 9.527, 23.93], [8.155, 6.004, 20.188], [7.051, 6.03, 23.931], [7.98, 1.052, 18.378], [2.966, 7.805, 18.516], [6.657, 4.264, 19.898], [10.495, 0.985, 18.223], [5.506, 7.67, 18.241], [1.514, 7.74, 19.861], [1.42, 4.292, 19.909], [3.166, 6.031, 22.457], [5.752, 0.777, 23.559], [4.609, 9.528, 23.984], [7.047, 2.527, 23.928], [4.184, 9.45, 18.587], [9.154, 9.816, 18.286], [9.86, 6.025, 23.982], [1.75, 4.278, 21.974], [2.861, 6.001, 20.346], [8.416, 2.525, 22.458], [8.417, 6.026, 22.456], [4.607, 2.531, 23.985], [5.354, 4.221, 18.177], [2.811, 9.572, 20.347], [2.783, 4.298, 18.48], [9.527, 4.273, 22.173], [8.097, 2.549, 20.411], [3.167, 2.53, 22.456], [6.999, 0.777, 21.972], [0.104, 4.137, 18.181], [5.752, 4.279, 23.56], [9.392, 2.565, 18.844], [6.997, 4.279, 21.974], [5.537, 2.562, 20.115], [1.75, 0.78, 21.972], [9.528, 7.776, 22.17], [6.855, 7.748, 19.79], [7.577, 1.994, 15.339], [2.827, 2.407, 20.221], [6.65, 0.839, 19.907], [0.9, 3.69, 14.086], [4.278, 7.78, 22.17], [9.86, 9.525, 23.983], [1.459, 0.693, 19.79], [0.331, 6.064, 19.919], [4.133, 6.029, 18.639], [7.852, 9.851, 16.484], [3.596, 5.92, 16.713], [10.324, 9.409, 16.554], [1.921, 4.492, 16.045], [7.785, 7.652, 15.726], [2.789, 0.476, 15.75], [9.299, 0.561, 14.842], [10.492, 7.31, 14.962], [6.094, 0.56, 16.199], [5.637, 9.525, 20.011], [4.942, 0.212, 12.645], [5.316, 0.91, 18.238], [4.111, 7.465, 15.391], [5.631, 6.007, 20.116], [5.923, 8.616, 14.183], [2.757, 0.572, 18.236], [4.654, 6.641, 13.023], [3.415, 4.573, 11.937], [9.837, 2.099, 12.501], [6.847, 4.255, 16.182], [0.327, 2.526, 20.238]]}, "structure_after_r2SCAN": {"cell_angstrom": [10.5, 10.5, 29.0], "elements": "Si Si O O O O Si Si O Si Si Si O O Si O O O O O Si Si Si O Si Si O O Si Si O Si O O O O O Si Si O O O O O O O O O O O Si O Si O O O Si O O O Si O O O O O O O O Si Si O O O O O O O O Hf Hf O Hf Hf O O Hf O O Hf Hf O O O Hf O O O O O O O Hf O O Hf Hf Hf Hf O O Hf Hf O O O Hf Hf O O O O O O Hf O O Hf Hf O O O O Hf O O Hf O O O Hf O Hf O O O Nd Nd Dy Nd O Dy O Dy O Dy O O O O O O Nd O", "tags": "01010001011101111101010101100000111011110001101110110101101000011001101012222211222222211221121212121111111222211221222111212212121221111122111111111111111111111111", "positions_angstrom": [[0.085, 1.847, 6.087], [1.096, 8.24, 9.154], [5.733, 1.923, 8.749], [1.835, 2.344, 11.791], [9.48, 2.924, 5.455], [9.494, 8.159, 6.026], [8.336, 3.964, 6.082], [2.022, 8.574, 11.89], [6.788, 7.422, 5.797], [3.274, 2.985, 11.277], [6.94, 1.38, 9.669], [5.856, 7.495, 12.893], [6.843, 3.628, 5.508], [4.288, 9.358, 16.428], [6.229, 8.841, 10.146], [4.528, 0.754, 14.559], [7.808, 8.468, 10.172], [0.672, 8.732, 12.761], [8.656, 5.58, 5.978], [5.957, 6.069, 15.366], [0.212, 9.227, 6.378], [0.836, 2.242, 13.101], [4.4, 2.756, 8.354], [0.98, 0.941, 14.106], [8.275, 7.118, 6.458], [8.695, 7.259, 9.55], [1.657, 9.108, 10.382], [4.267, 8.167, 5.015], [3.259, 9.254, 5.766], [3.869, 7.798, 8.134], [1.657, 8.867, 5.654], [5.261, 3.991, 5.769], [3.022, 2.393, 16.396], [8.224, 5.928, 10.337], [2.337, 6.98, 11.702], [4.216, 2.88, 5.144], [5.73, 8.547, 11.651], [0.574, 7.929, 16.114], [8.36, 5.792, 11.948], [3.507, 3.193, 9.638], [1.594, 2.156, 5.538], [10.28, 0.24, 5.891], [2.362, 7.375, 8.562], [5.082, 8.144, 9.225], [3.171, 9.422, 12.58], [8.092, 7.309, 8.079], [8.317, 1.398, 8.815], [4.436, 2.007, 11.744], [7.427, 2.111, 11.069], [3.715, 9.208, 7.336], [8.833, 2.873, 11.454], [9.662, 6.603, 12.412], [5.203, 6.975, 5.694], [8.425, 4.219, 12.269], [8.313, 3.641, 7.663], [8.756, 8.862, 13.682], [9.991, 7.864, 13.379], [0.012, 2.103, 7.688], [10.306, 7.344, 9.602], [4.516, 6.73, 7.134], [3.172, 1.799, 5.814], [5.078, 5.465, 5.069], [3.427, 1.845, 7.426], [2.512, 5.849, 14.144], [9.616, 3.28, 10.053], [3.462, 0.288, 5.258], [4.916, 3.97, 7.381], [2.0, 8.452, 15.624], [6.275, -0.04, 10.141], [9.313, 2.744, 8.556], [3.078, 5.883, 12.661], [0.502, 9.185, 7.996], [0.07, 9.161, 19.362], [3.968, 4.082, 21.983], [1.491, 2.326, 23.74], [4.3, 5.831, 23.794], [9.55, 2.324, 23.795], [1.492, 5.829, 23.741], [8.543, 5.455, 16.274], [9.135, 5.702, 18.192], [2.858, 9.328, 22.268], [6.74, 9.33, 23.739], [5.445, 7.577, 23.369], [0.194, 4.073, 23.37], [3.968, 0.579, 21.984], [1.44, 7.579, 21.782], [0.193, 7.575, 23.369], [7.134, 6.507, 12.73], [7.873, 9.383, 19.999], [0.196, 0.574, 23.37], [8.108, 9.327, 22.267], [8.141, 7.586, 18.068], [7.797, 3.949, 18.184], [9.22, 0.576, 21.982], [3.729, 2.383, 18.325], [6.69, 7.575, 21.782], [0.368, 6.871, 17.355], [1.491, 9.326, 23.74], [7.889, 5.815, 20.0], [6.742, 5.83, 23.742], [7.695, 0.838, 18.193], [2.737, 7.61, 18.344], [6.401, 4.061, 19.705], [10.225, 0.8, 18.019], [5.263, 7.491, 18.082], [1.255, 7.54, 19.663], [1.158, 4.096, 19.72], [2.857, 5.83, 22.268], [5.443, 0.577, 23.37], [4.3, 9.327, 23.794], [6.738, 2.326, 23.739], [3.933, 9.263, 18.421], [8.904, 9.614, 18.12], [9.551, 5.825, 23.792], [1.44, 4.078, 21.784], [2.582, 5.819, 20.168], [8.107, 2.324, 22.268], [8.108, 5.825, 22.267], [4.298, 2.331, 23.796], [5.148, 3.994, 17.96], [2.533, 9.383, 20.156], [2.558, 4.142, 18.322], [9.218, 4.073, 21.984], [7.816, 2.354, 20.206], [2.858, 2.33, 22.267], [6.69, 0.577, 21.783], [-0.114, 3.937, 17.983], [5.443, 4.079, 23.371], [9.136, 2.373, 18.644], [6.688, 4.079, 21.784], [5.249, 2.386, 19.953], [1.44, 0.58, 21.783], [9.219, 7.576, 21.98], [6.607, 7.554, 19.604], [7.5, 1.852, 15.289], [2.54, 2.211, 20.014], [6.366, 0.667, 19.734], [0.818, 3.53, 14.017], [3.969, 7.579, 21.981], [9.55, 9.325, 23.794], [1.195, 0.497, 19.585], [0.065, 5.862, 19.741], [3.898, 5.846, 18.486], [7.724, 9.638, 16.307], [3.465, 5.722, 16.558], [10.172, 9.249, 16.411], [1.756, 4.361, 15.934], [7.705, 7.468, 15.537], [2.659, 0.299, 15.602], [9.209, 0.378, 14.784], [10.315, 7.179, 14.829], [6.007, 0.388, 16.137], [5.372, 9.345, 19.842], [4.879, 0.146, 12.617], [5.049, 0.747, 18.079], [4.018, 7.316, 15.317], [5.376, 5.794, 19.937], [5.861, 8.505, 14.139], [2.498, 0.363, 18.031], [4.557, 6.572, 12.926], [3.308, 4.503, 11.874], [9.774, 1.972, 12.432], [6.724, 4.101, 16.046], [0.041, 2.329, 20.046]]}, "notes_on_the_results": {"known_limit": "Where our DFT code holds a lanthanide's 4f shell in the core, it uses pslibrary's PAW files with an added f projector. That projector was set by agreement with VASP, so a repeat in VASP isn't wholly independent. "}, "run_times": ["melt and quench of 2 cells with the learned potential PET-MAD, 64 runs (164 atoms): 3,372 to 6,911 s each on 4 vCPUs (AMD EPYC).", "r²SCAN relaxation in our DFT code, 128 runs (164 atoms): 130 to 1,704 s each on 16 vCPUs (AMD EPYC, Intel Xeon).", "HSE06 single point in our DFT code, 4 runs (164 atoms): 450 to 790 s each on 16 vCPUs (AMD EPYC)."]}